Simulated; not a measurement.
{"property": "binding energies and charge levels of a defect pair", "host": "crystalline InGaZnO₄, with Ga and Zn ordered in rows", "formula": "InGaZnO4", "space_group": "P2/m", "defect": "Hf on a site of In next to an interstitial H", "symbol": "Hf_In–H_i", "method": "The defects' values and the gaps are calculated by DFT, and not measured. The main ones are the hybrid HSE06's, with PBE0's and r²SCAN's beside them where those were obtained. The program is the DFT code, a plane-wave PAW code, at 420 eV, with one mean-value k-point in each supercell. In every functional the cell is held at r²SCAN's lattice, and the host's sites and the distances between them are r²SCAN's. At each charge r²SCAN relaxed many starts in the small cell (sites, bonds made or broken, spins and random moves), and the best of those in the main cell. HSE06 then relaxed the best few at the charges that might be stable, with further starts where a carrier might settle on one atom. PBE0, whose gap is wider, relaxed HSE06's lowest states again. Charged cells have Kumagai and Oba's correction (Phys. Rev. B 89, 195205), by our own code, with the static permittivity. Band edges are the perfect crystal's in the same functional, a hybrid's from a coarse mesh plus r²SCAN's change to a fine one, and they aren't shifted to the measured gap. As a check of the size, r²SCAN's lowest structures were relaxed again in the large cell. There is no spin–orbit coupling, dispersion term or vibrational energy. Each run's spin is collinear and fixed. Open shells with no net spin were tried only on dangling bonds in a covalent crystal, or where some moments had turned over by themselves. Holes on separate anions were mostly tried only with parallel spins, so their net spin is undecided.", "known_error": "Against 60 measured levels of pairs, most of them in Si and none a deep one in an oxide, this method's HSE06 missed by 0.09 eV on average and by at most 0.42, so close levels or spins may be in the wrong order, and 14 of the 60 came out metastable or at or beyond a band's edge. Against 18 measured binding energies HSE06 missed by 0.21 eV on average and by at most 0.74, nearly always binding too strongly. Other functionals' values weren't checked against measurements. Levels in wide-gap oxides and nitrides are probably less sure, since they move with the share of exact exchange. The large cell moved about 95% of r²SCAN's levels and bindings by 0.09 eV or less, though it tends to move a layered host's further. Searching 61 defects again, with three times the random moves, found a lower state in HSE06 for 5 of them, by 0.2 to 0.5 eV, and at 7 of 183 stable charges.", "definitions": "The two parts are nearest neighbours of their kinds of site, and an interstitial lies beside its partner or on an atom beside it. A binding energy is the separate parts' energy less the pair's, so it's positive where they attract. At a fixed charge the parts share it in the cheapest way that their counted states allow, which may leave a hole (h⁺) or an electron (e⁻) to the crystal. At a given Fermi level each has its own stable charge, and electrons come and go at that level. A neutral defect is the lowest of its neutral state and its charged ones with their carriers given to the crystal, at the band's edge or self-trapped. Each charge has the lowest sites, shape and spin that were found for it, so a level may join states on unlike sites. Levels are thermodynamic. Stable charges, structures and unlabelled values are HSE06's. A level at or just beyond an edge is of a localised state, and may lie inside the real gap, above all where HSE06's is too narrow. Another functional's values are for the same charges, from its own valence band, and may lie outside its own gap. They're left out where no such state was obtained in it, or its lowest isn't counted. A state isn't counted if a carrier has over 30% of its weight spread on the far half of the atoms, so shallow, hydrogen-like levels are missing, and such a donor or acceptor shows as charged across the gap. Nor is one in which the host breaks down at an extreme charge, by joining its anions with more holes than the parts bring or by further atoms leaving their sites, though most that have a milder charge's shape do count, as do most pairs with v_O at +2. Such states weren't searched in full. A state's energy is its cell's less the perfect cell's, with its electrons exchanged at the valence band's top and no reservoir for its atoms. Its nearest atoms are in Å from its middle. An atom's moment is the spin in its share of the cell, which can be a neighbour's dangling bond's. A small v is a vacancy.", "notes_with_values_in_HSE06_unless_they_name_another_method": [], "band_gap_eV": {"HSE06": 2.98, "PBE0": 3.68, "r2SCAN": 1.78}, "binding_energies": {"at_fixed_charge": [{"reaction": "Hf_In(+1) + H_i(+1) → Hf_In–H_i(+2)", "binding_eV": {"HSE06": -0.04, "PBE0": -0.04, "r2SCAN": -0.04, "r2SCAN_in_the_large_cell": -0.12}}], "by_fermi_level_in_HSE06": [{"fermi_level": "the valence band's top", "reaction": "Hf_In(+1) + H_i(+1) → Hf_In–H_i(+2)", "binding_eV": {"HSE06": -0.04}}, {"fermi_level": "mid-gap", "reaction": "Hf_In(+1) + H_i(+1) → Hf_In–H_i(+2)", "binding_eV": {"HSE06": -0.04}}, {"fermi_level": "the conduction band's bottom", "reaction": "Hf_In(+1) + H_i(+1) → Hf_In–H_i(+2)", "binding_eV": {"HSE06": -0.04}}], "between_neutral_defects_in_HSE06": {"binding_eV": {"HSE06": -0.04}, "with_their_carriers_in_the_crystal": ["Hf_In–H_i(+2)", "Hf_In(+1)", "H_i(+1)"]}}, "stable_charges_in_HSE06": [2], "charge_transition_levels": [], "parts_alone": {"Hf_In": {"stable_charges_in_HSE06": [1], "charge_transition_levels": []}, "H_i": {"stable_charges_in_HSE06": [1], "charge_transition_levels": []}}, "states": [{"method": "HSE06", "charge": 2, "stable_for_fermi_levels_eV": [0.0, 2.98], "net_spin_μB": 0, "structure": "One H lies between the sites, with 1 O at 0.97 Å. One Hf lies 0.50 Å from a 6-fold site of In, with 7 O at 2.06 to 2.42 Å and 1 H at 2.52 Å. Those two atoms are 2.52 Å apart.", "energy_eV": {"HSE06": -10145.695}, "of_which_Kumagai_Oba_correction_eV": 0.671, "nearest_atoms": ["H -0.01 0.01 -1.26", "Hf 0.01 -0.01 1.26", "O -0.09 -0.06 -2.23", "O 0.00 1.72 -0.14", "O -0.06 -2.00 1.78", "O -1.75 0.92 1.78", "O 1.73 0.99 1.87", "O 1.51 -0.89 -0.13", "O -1.62 -0.96 -0.26", "Zn -0.03 2.00 -2.20", "Zn 1.72 -1.05 -2.17", "Ga -1.75 -1.03 -2.24", "O 0.06 0.01 3.51"], "next_state_found": {"method": "HSE06", "higher_by_eV": {"HSE06": 0.08}, "net_spin_μB": 0, "structure": "One Hf lies 0.58 Å from a 6-fold site of In, with 7 O at 2.09 to 2.25 Å and 1 H at 2.48 Å. One H lies between the sites, with 1 O at 0.99 Å. Those two atoms are 2.48 Å apart. Of the host's other atoms, these have drawn apart: Ga–O from 1.94 to 2.70 Å."}}], "search": {"charges_tried": [0, 1, 2], "r2SCAN_relaxations_in_the_small_cell": 217, "r2SCAN_relaxations_in_the_main_cell": 21, "HSE06_relaxations": 5}, "host_crystal": {"lattice": "relaxed in r²SCAN", "primitive_cell_Å": ["6.6339 0.0247 0.0277", "-1.6478 2.8541 0.0000", "1.6985 0.9806 8.6079"], "atoms_Å": ["Ga 1.6543 2.8578 0.0470", "In 1.6927 2.8800 5.5759", "Ga 0.0327 1.9216 2.4968", "O 1.6350 2.8467 2.2002", "O 0.0520 1.9327 0.3436", "O 6.6606 1.9428 4.4664", "O 5.0066 0.9878 6.7130", "Zn 1.6929 0.9774 8.5639", "In 5.0097 2.8923 5.5897", "Zn 3.3403 1.9285 2.5878", "O 5.0529 2.9173 2.3209", "O 3.2680 1.8868 0.2505", "O 3.3670 1.9440 4.5695", "O 1.6662 0.9620 6.5822"], "static_permittivity_in_r2SCAN_xx_yy_zz": [9.2, 9.1, 17.2], "supercells": {"small": {"atoms": 84, "nearest_image_Å": 9.9}, "main": {"atoms": 168, "nearest_image_Å": 13.2, "matrix": [[-2, -3, 1], [0, 3, -1], [-1, -3, -1]], "k_point": [0.147, 0.187, -0.292]}, "large": {"atoms": 336, "nearest_image_Å": 17.3}}}, "run_times": ["search of many r²SCAN relaxations, four at a time, in the small cell, 7 runs (84 to 85 atoms): 552 to 2,380 s each on 16 vCPUs (AMD EPYC).", "r²SCAN relaxation, in the main cell, 22 runs: 81 to 403 s each on 8 vCPUs (AMD EPYC, Intel Xeon).", "HSE06 band edges, in the primitive cell (14 atoms): 20 s on 32 vCPUs (AMD EPYC).", "r²SCAN band edges, in the primitive cell, 2 runs (14 atoms): 8 to 75 s each on 32 vCPUs (AMD EPYC).", "HSE06 relaxation, in the main cell, 6 runs: 7 to 9 s each on one H100.", "r²SCAN relaxation, in the large cell: 64 s on 32 vCPUs (AMD EPYC).", "r²SCAN relaxation, in the large cell: 7 s on one H100.", "PBE0 relaxation, in the main cell, 2 runs: 7 to 8 s each on one H100.", "PBE0 band edges, in the primitive cell (14 atoms): 19 s on 32 vCPUs (AMD EPYC)."]}